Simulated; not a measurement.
{"formula": "Ce2SnO2", "space_group": "I4/mmm", "property": "Bader charges", "method": {"name": "r²SCAN, with Bader's analysis of the density", "program": "our DFT code", "known_error": "In our tests on over 100 crystals, our DFT code's and VASP's mean charges of an element differed by 0.01 e in the median, and by about 0.3 e at most, in perchlorates, where our DFT code's match a calculation with all the electrons."}, "notes": ["A Bader charge is not an oxidation state: in a salt it's usually smaller, and in an alloy it also counts how the atoms share the space.", "Our own script averages the atoms' charges, and gives any maximum of the density on a bond between two like atoms of a non-metal or metalloid to those atoms.", "Electrons between the atoms, as in an electride, count as an atom's unless the density has a maximum there.", "The values leave out spin–orbit coupling.", "The remaining notes are on the crystal's structure and ground state.", "r²SCAN leaves the 4f electron of trivalent Ce at the Fermi level, which can make an insulator a metal. A partly filled 4f shell has several states in r²SCAN, and a calculation can end in one that is up to 0.1 eV per atom above the lowest.", "Without a U, r²SCAN can turn an insulating oxide or halide with moments into a metal.", "r²SCAN can give a metal moments that are too large, or that the real one lacks, and can choose the wrong order."], "structure": {"cell": {"a": 3.964, "c": 13.681}, "sites": [["Ce", "4e", 0, 0, 0.3387], ["Sn", "2a", 0, 0, 0], ["O", "4d", 0, 0.5, 0.25]], "relaxed_in": "r²SCAN", "starting_structure": "a calculated one, made by putting other elements into a structure from the Materials Project or the Crystallography Open Database and relaxing it with the learned potential PET-OMat"}, "values": {"mean_charges_e": {"Ce": 1.94, "Sn": -1.26, "O": -1.31}, "mean_basin_volumes_Å3": {"Ce": 19.7, "Sn": 42.6, "O": 12.7}}, "ground_state": {"method": "r²SCAN", "program": "our DFT code", "energy_above_hull_meV_per_atom": 0, "magnetic_order": "antiferromagnetic"}, "run_times": {"this_property": ["Our DFT code, r²SCAN single point with Bader charges (5 atoms, 800 k-points, spin-polarised): 2.8 min on 4 vCPUs (Intel Xeon)."]}}